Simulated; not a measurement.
{"formula": "ZnGa2Se4", "space_group": "I-4", "property": "relaxed structure and ground state", "method": {"name": "LAK", "program": "VASP 6.6.1", "in_general": "The crystal is relaxed with density functional theory in VASP, a plane-wave PAW code, using LAK, a meta-GGA functional, with spin. DFT starts from a learned potential's guess (PET-MAD or PET-OMat) where that lies near the starting structure, and from the starting structure too where the guess goes far. A few collinear magnetic orders are tried wherever a moment survives, and the relaxation keeps the starting symmetry unless such an order lowers it. All this is at 0 K, for perfectly ordered crystals, without zero-point energy, spin–orbit coupling, a Hubbard U or long-range dispersion forces. VASP gives the energies, forces and stresses, and our own optimiser moves the atoms and the cell, with the stress corrected for the finite cutoff."}, "structure": {"cell": {"a": 5.658, "c": 11.076}, "sites": [["Zn", "2a", 0, 0, 0], ["Ga", "2b", 0, 0, 0.5], ["Ga", "2c", 0, 0.5, 0.25], ["Se", "8g", 0.238, 0.254, 0.6315]], "relaxed_in": "LAK", "starting_structure": "a calculated one from the Materials Project", "before_relaxation": {"space_group": "I-4", "cell": {"a": 5.561, "c": 10.953}, "sites": [["Zn", "2a", 0, 0, 0], ["Ga", "2b", 0, 0, 0.5], ["Ga", "2c", 0, 0.5, 0.25], ["Se", "8g", 0.2357, 0.2572, 0.6322]]}}, "values": {"volume_Å3_per_atom": 25.33, "density_g_per_cm3": 4.88, "formation_energy_eV_per_atom": -0.802, "band_gap_eV": 2.24, "least_direct_gap_eV": 2.24, "magnetic_order": "none"}, "notes_on_the_results": {"notes": ["Relaxed ZnGa₂Se₄: space group I-4, 7 atoms in the primitive cell, 25.33 Å³ per atom, 4.88 g/cm³", "Neighbours: Zn has 4 Se at 2.50 Å [ZnSe₄ tetrahedron]. Ga1 has 4 Se at 2.45 Å [GaSe₄ tetrahedron]. Ga2 has 4 Se at 2.45 Å [GaSe₄ tetrahedron, angles 107 to 115°]. Se has 2 Ga at 2.45 Å and 1 Zn at 2.50 Å. The shortest Zn–Ga distance is 3.96 Å and Ga–Ga 3.96 Å.", "Formation energy: −0.802 eV per atom, from hcp Zn (space group P6_3/mmc), α-Ga (space group Cmce) and trigonal Se (space group P3_121).", "Magnetism: no moments survive from a start with parallel spins.", "Band gap (LAK): 2.24 eV, direct, at Γ."]}, "run_times": {"this_calculation": ["VASP, LAK single point, 2 runs (7 atoms): 2.4 min (32 k-points, spin-polarised, light settings) and 4.5 min (128 k-points) on 4 vCPUs (AMD EPYC).", "The learned potential PET-OMat, finite-difference Hessian to precondition DFT's relaxation (7 atoms): 8 s on 4 vCPUs (AMD EPYC).", "VASP, LAK relaxation (7 atoms, 32 k-points, 3 steps): 4.2 min on 4 vCPUs (AMD EPYC).", "VASP, LAK single point with band energies (7 atoms, 4×4×4 k-mesh, bands at 65 k-points): 8.0 min on 4 vCPUs (AMD EPYC).", "Together these used 77 vCPU-minutes."]}}